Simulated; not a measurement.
{"formula": "Sc3Zr2In", "space_group": "Pmc2_1", "property": "altermagnetism and spin splitting", "method": {"name": "r²SCAN", "program": "dft", "known_error": "Its classing of a given order agreed with a second analysis for all 137 antiferromagnets in our tests, so it is as sure as the calculated order and structure."}, "caution": "The crystal's structure or ground state is in some doubt; see the notes after the results.", "values": {"is_altermagnet": false, "largest_spin_moment_within_a_sphere_μB": 0.18}, "structure": {"cell": {"a": 4.98, "b": 9.625, "c": 5.879}, "sites": [["Sc", "2a", 0, 0.074, 0], ["Sc", "2a", 0, 0.2562, 0.4375], ["Sc", "2b", 0.5, 0.4168, 0.2521], ["Zr", "2a", 0, 0.4217, 0.9417], ["Zr", "2b", 0.5, 0.2477, 0.783], ["In", "2b", 0.5, 0.086, 0.3072]], "relaxed_in": "r²SCAN", "starting_structure": "a calculated one from the Alexandria database"}, "ground_state": {"method": "r²SCAN", "program": "dft", "energy_above_hull_meV_per_atom": 106, "magnetic_order": "antiferromagnetic", "kind_of_order_is_decided_in_this_method": false}, "notes_on_the_results": {"notes": ["In the calculated order, spins are parallel out to 4.98 Å, and opposed in all of the Sc1–Sc1 pairs at 5.88 Å and in all of the Sc2–Sc2 pairs at 5.88 Å. An element's sites are numbered as they come in the structure. The real crystal's pattern can be another.", "It isn't an altermagnet, since a translation takes one spin's atoms to the other's, which makes the two spins' bands the same at every k-point. None of the orders that were searched is one.", "The remaining notes are on the crystal's structure and ground state.", "The magnetic order is undecided, since the lowest states are too close to rank with confidence. DFT often gives a metal weak moments that the real one lacks, so this one's may not be real."]}}